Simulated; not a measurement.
{"formula": "Li6PuO6", "space_group": "R-3m", "property": "relaxed structure and formation energy", "method": {"name": "r²SCAN+U (U = 1 eV on Pu)", "program": "dft", "known_error": "On 18 oxides and halides of Np and Pu in our tests, each left out of the fit of its elements' energies, it missed measured formation enthalpies by 0.04 eV per atom on average, but, partly against estimated enthalpies, it put some halides 0.05 to 0.27 too low."}, "notes": ["A learned potential took the relaxation's first steps, and DFT finished it. No distortion of lower symmetry was looked for, except any that an order of spins or orbitals brings, so the crystal may be unstable against one.", "The values with spin–orbit coupling rest on a further run, with no atom moved and the spins started along c. All the others leave it out.", "The hull is built from a list of measured and predicted phases of these elements, in the same method. Most of those were relaxed by a learned potential and then loosely by DFT, which in a few left the potential's cell as it was.", "The energies of the metals with a U, and of O₂, F₂ and Cl₂, each have a shift that is fitted to measured formation enthalpies.", "The density takes Pu's mass number as 244.", "The formation energy is relative to bcc Li, Pu's fitted energy and O₂'s fitted energy.", "Our list of phases has no other structure of this formula, so none was compared.", "The moments on plutonium are the spins alone, without the orbital moment, which opposes the spin and is usually as large or larger. The real moments on plutonium, and their order, may be quite different, or they may vanish.", "Plutonium has no stable isotope, so this crystal is radioactive.", "Its gap is called direct or indirect in the zone of the magnetic cell, which is twice as large as the crystal's primitive cell and folds its bands.", "The formation energy isn't corrected for spin–orbit coupling.", "In our tests on NpO₂ and PuO₂, the gap in r²SCAN+U was 0.9 to 1.4 eV too narrow (against the measured gaps in McCleskey et al., J. Appl. Phys. 113, 013515, 2013).", "With spin–orbit coupling a gap in r²SCAN+U is usually too narrow, so it needn't be nearer the real one than the gap without.", "r²SCAN+U can choose the wrong magnetic order, or give one to a crystal that really has none."], "caution": "Some of these results are doubtful; see the notes after them.", "structure": {"cell": {"a": 8.315, "c": 7.346}, "sites": [["Li", "18f", 0.3531, 0, 0], ["Pu", "3a", 0, 0, 0], ["O", "18h", 0.1229, 0.8771, 0.1475]], "relaxed_in": "r²SCAN+U (U = 1 eV on Pu)", "before_relaxation": {"source": "a calculated one, made by putting other elements into a structure from the Materials Project or the Crystallography Open Database and relaxing it with the learned potential PET-OMat", "space_group": "R-3m", "cell": {"a": 8.392, "c": 7.387}, "sites": [["Li", "18f", 0.353, 0, 0], ["Pu", "3a", 0, 0, 0], ["O", "18h", 0.1226, 0.8774, 0.1467]]}}, "values": {"formation_energy_eV_per_atom": -2.355, "energy_above_hull_meV_per_atom": 0, "band_gap_eV": 1.41, "gap_is_direct": false, "least_direct_gap_eV": 1.43, "density_g_per_cm3": 4.32, "volume_Å3_per_atom": 11.28, "magnetic_order": "antiferromagnetic", "kind_of_order_is_decided_in_this_method": true, "net_moment_μB_per_formula_unit": 0.0, "band_gap_with_spin_orbit_eV": 1.13, "dimensions_of_bonding": 3, "is_polar": false, "nearest_neighbours_Å": {"Li–O": 1.94, "Pu–O": 2.08}, "neighbours": {"Li": "4 O (2 at 1.94 and 2 at 1.98 Å) [LiO₄, with angles of 90, 102 and 133°]", "Pu": "6 O at 2.08 Å [PuO₆ octahedron, angles 85 to 95°]", "O": "4 Li (2 at 1.94 and 2 at 1.98 Å) and 1 Pu at 2.08 Å"}, "shortest_distances_of_other_pairs_Å": {"Li–Li": 2.44, "Li–Pu": 2.94}, "lowest_mixture_of_other_formulas": [{"formula": "Li4PuO5", "space_group": "I4/m", "share_of_atoms": 0.769, "formation_energy_eV_per_atom": -2.452, "structure_is_by_analogy": true}, {"formula": "Li2O", "space_group": "Fm-3m", "share_of_atoms": 0.231, "formation_energy_eV_per_atom": -2.031, "structure_is_from": "the Materials Project"}], "energy_above_that_mixture_meV_per_atom": 0}, "notes_on_the_results": {"notes": ["Through its 4 O, Li shares edges with 3 Li and 1 Pu, and corners with 6 Li (Li–O–Li 96 to 137°) and 2 Pu. Through its 6 O, Pu shares edges with 6 Li, and corners with 12 Li.", "The relaxed crystal is itself among the listed phases, one built by analogy with a form of Li₆UO₆.", "Occupations of the f shells' natural orbitals, out of 1 for each spin, with U = 1 eV on Pu: Pu, majority 0.99 × 2, 0.49 × 2, 0.34, 0.17 × 2 and minority 0.28, 0.25 × 2, 0.13 × 2, 0.10, 0.01. These 5f orbitals are found without spin–orbit coupling, which would mix them, so the real states are combinations of them.", "The electrons with a U may settle in several states, and this is the lowest that a search found in this cell."]}, "run_times": {"relaxation_and_ground_state": ["The learned potential PET-OMat, first guess at the structure, which DFT may not use (13 atoms): 7 s on 4 vCPUs (AMD EPYC).", "r²SCAN+U single point, 12 runs: from 6 s (13 atoms, 54 k-points, light settings) to 62 s (13 atoms, 350 k-points, spin-polarised) on 4 vCPUs (Intel Xeon), summing to 5.4 min.", "r²SCAN+U single point, 3 runs (spin-polarised): from 13 s (13 atoms, 80 k-points) to 21 s (26 atoms, 175 k-points) on 16 vCPUs (Intel Xeon), summing to 55 s.", "r²SCAN+U search for the lowest filling of the orbitals, 2 runs (spin-polarised, light settings): 14 s (26 atoms, 9 k-points) and 99 s (13 atoms, 3×3×3 k-mesh) on 4 vCPUs (Intel Xeon).", "r²SCAN+U relaxation (13 atoms, 80 k-points, spin-polarised, 6 steps): 20 s on 16 vCPUs (Intel Xeon).", "r²SCAN+U single point with band energies, 3 runs (26 atoms, spin-polarised): from 9 s (3×3×3 k-mesh, bands at 10 k-points) to 35 s (175 k-points, bands at 44 k-points) on 16 vCPUs, summing to 56 s.", "r²SCAN+U+SOC single point with band energies, 2 runs (26 atoms, 3×3×3 k-mesh): 61 s (bands at 10 k-points) and 5.7 min (with a search for the band edges over many further k-points) on 16 vCPUs (Intel Xeon).", "Together these used 2.9 vCPU-hours."]}}